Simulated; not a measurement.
{"material": "amorphous Al₀.₅Ho₀.₅O₀.₉₁N₀.₃₉ on GaN", "family": "amorphous insulators on GaN and silicon carbide", "design": {"channel": "GaN", "host": "Al", "guest": "Ho", "share": 0.5, "nitrogen": 0.3}, "what": "one periodic stack of amorphous Al₀.₅Ho₀.₅O₀.₉₁N₀.₃₉ and GaN(0001), with two interfaces", "formula": "Al25Ga120Ho25H18N142O51", "method": "Quenched from the melt with the learned potential PET-MAD, and partly relaxed in r²SCAN (our DFT code) with the channel's inner planes held. The barriers use this stack's line-up, HSE06 edges for the channel, and dielectric-dependent PBE0 edges for the vibrating glass. The channel is two mirrored halves, whose backs are capped with hydrogen and face each other across a gap.", "check_against_measurements": {"summary": "Barriers for holes were compared with 18 photoemission values from three groups, mostly of simple oxides on GaN. A change of insulator within one group's values was 0.63 eV off, against 1.03 eV for predicting no change, but among the metal oxides alone it was hardly better than predicting no change. Barriers for electrons failed the same check (1.6 eV off, no better than no change), and oxynitrides, the interface's own dipole and the other properties are unchecked.", "properties": {"barrier for holes": {"bar": "missed, with an error in a change of 0.63 eV, where 0.5 was allowed and predicting no change gives 1.03", "least_change_taken_as_resolved": "0.65 eV"}}, "failed": {"barrier for electrons": "an error in a change of 1.63 eV, against a bar of 0.50 and 1.60 for predicting no change"}}, "known_limit": "Against 12 measured cases on GaN and SiC, ten of this method's conduction edges were within about 0.8 eV, as often high as low. MgO's was about 3 eV too low, and that of an oxide of Al and Ti 1.5 eV too high. So a change in the barrier for electrons between insulators was no better than predicting none. Where our DFT code holds a lanthanide's 4f shell in the core, it uses pslibrary's PAW files with an added f projector. That projector was set by agreement with VASP, so a repeat in VASP isn't wholly independent.", "caveats": ["The learned potential treated Ho as Y. DFT has Ho with its 4f shell in the core, so the edges leave out any 4f levels.", "By our own rule, a cell is partly crystallised if its cations' strongest Bragg peak is over half a perfect crystal's. Glassy ones have 0.15 to 0.4 of it, and some lie between.", "The hybrid's gaps of these glasses can miss those of real films by about 2 eV either way. Silica's is 9.9 eV against a measured 8.9 (Afanas'ev and Stesmans, 2000), and MgO's barriers on GaN are 2.3 eV for holes and 0.1 for electrons, against a measured 1.2 and 2.8 (Supardan and colleagues, 2019)."], "against_photoemission": "This very pair wasn't compared. In the check's Al₂O₃ on GaN, the insulator's conduction edge over the channel's valence edge is 0.13 eV above the median of 3 series of measurements (whose values span 0.8 eV), and the barrier for holes is within 0.1 eV of the median of 2 series of measurements (whose values span 0.8 eV). In the check's Al₀.₆₄Ti₀.₃₆O₁.₆₈ on GaN, the insulator's conduction edge over the channel's valence edge is 1.55 eV above one group's measured value, and the barrier for holes is 0.66 eV above one group's measured value. Nitrogen moves the valence edge, and this design may miss by another amount.", "quench_ps": 13.8, "partly_crystallised": false, "strongest_bragg_peak_of_the_cations": 0.184, "barriers_ev": {"electrons": 1.179, "holes": 0.118}, "r2scan_gap_at_one_k_point_ev": 1.954, "largest_force_left_ev_angstrom": 0.044, "structure_from_learned_potential": {"lattice_angstrom": [[9.567, 5.524, 0.0], [-9.567, 5.524, 0.0], [0.0, 0.0, 46.674]], "sites_fractional": [["Ga", 0.0049, 0.5052, 0.6021], ["Ga", 0.1692, 0.8403, 0.6039], ["Ga", 0.0033, 0.0065, 0.598], ["Ga", 0.1736, 0.3428, 0.5984], ["Ga", 0.3366, 0.6722, 0.6012], ["Ga", 0.3369, 0.1762, 0.6028], ["Ga", 0.5013, 0.5047, 0.5981], ["Ga", 0.6705, 0.8355, 0.6023], ["Ga", 0.5048, 0.0059, 0.6025], ["Ga", 0.6681, 0.3356, 0.6015], ["Ga", 0.839, 0.671, 0.5996], ["Ga", 0.8396, 0.1733, 0.6018], ["N", 0.1696, 0.6733, 0.5881], ["N", 0.3364, 0.0068, 0.5892], ["N", 0.1712, 0.173, 0.5866], ["N", 0.3385, 0.5103, 0.5854], ["N", 0.5063, 0.8395, 0.5883], ["N", 0.5031, 0.3365, 0.5871], ["N", 0.6728, 0.6715, 0.5872], ["N", 0.8327, 0.0035, 0.5874], ["N", 0.6699, 0.1703, 0.5882], ["N", 0.8361, 0.5026, 0.5881], ["N", 0.0043, 0.8365, 0.587], ["N", 0.0037, 0.34, 0.5871], ["Ga", 0.1671, 0.6677, 0.5461], ["Ga", 0.3335, 0.0007, 0.5466], ["Ga", 0.1681, 0.1677, 0.545], ["Ga", 0.3338, 0.5019, 0.5445], ["Ga", 0.501, 0.8342, 0.5461], ["Ga", 0.5001, 0.3327, 0.5454], ["Ga", 0.6678, 0.6679, 0.5452], ["Ga", 0.8323, 0.0003, 0.5455], ["Ga", 0.6668, 0.1666, 0.546], ["Ga", 0.8338, 0.4999, 0.5457], ["Ga", 0.0014, 0.8333, 0.5452], ["Ga", 1.0, 0.3342, 0.5454], ["N", 0.0, 0.5, 0.5318], ["N", 0.1667, 0.8333, 0.5318], ["N", 0.0, 0.0, 0.5318], ["N", 0.1667, 0.3333, 0.5318], ["N", 0.3333, 0.6667, 0.5318], ["N", 0.3333, 0.1667, 0.5318], ["N", 0.5, 0.5, 0.5318], ["N", 0.6667, 0.8333, 0.5318], ["N", 0.5, 0.0, 0.5318], ["N", 0.6667, 0.3333, 0.5318], ["N", 0.8333, 0.6667, 0.5318], ["N", 0.8333, 0.1667, 0.5318], ["Ga", 0.0, 0.5, 0.4898], ["Ga", 0.1667, 0.8333, 0.4898], ["Ga", 0.0, 0.0, 0.4898], ["Ga", 0.1667, 0.3333, 0.4898], ["Ga", 0.3333, 0.6667, 0.4898], ["Ga", 0.3333, 0.1667, 0.4898], ["Ga", 0.5, 0.5, 0.4898], ["Ga", 0.6667, 0.8333, 0.4898], ["Ga", 0.5, 0.0, 0.4898], ["Ga", 0.6667, 0.3333, 0.4898], ["Ga", 0.8333, 0.6667, 0.4898], ["Ga", 0.8333, 0.1667, 0.4898], ["N", 0.1667, 0.6667, 0.4761], ["N", 0.3333, 1.0, 0.4761], ["N", 0.1667, 0.1667, 0.4761], ["N", 0.3333, 0.5, 0.4761], ["N", 0.5, 0.8333, 0.4761], ["N", 0.5, 0.3333, 0.4761], ["N", 0.6667, 0.6667, 0.4761], ["N", 0.8333, 1.0, 0.4761], ["N", 0.6667, 0.1667, 0.4761], ["N", 0.8333, 0.5, 0.4761], ["N", 0.0, 0.8333, 0.4761], ["N", 1.0, 0.3333, 0.4761], ["Ga", 0.1667, 0.6667, 0.4342], ["Ga", 0.3333, 1.0, 0.4342], ["Ga", 0.1667, 0.1667, 0.4342], ["Ga", 0.3333, 0.5, 0.4342], ["Ga", 0.5, 0.8333, 0.4342], ["Ga", 0.5, 0.3333, 0.4342], ["Ga", 0.6667, 0.6667, 0.4342], ["Ga", 0.8333, 1.0, 0.4342], ["Ga", 0.6667, 0.1667, 0.4342], ["Ga", 0.8333, 0.5, 0.4342], ["Ga", 0.0, 0.8333, 0.4342], ["Ga", 1.0, 0.3333, 0.4342], ["N", 0.0, 0.5, 0.4205], ["N", 0.1667, 0.8333, 0.4205], ["N", 0.0, 0.0, 0.4205], ["N", 0.1667, 0.3333, 0.4205], ["N", 0.3333, 0.6667, 0.4205], ["N", 0.3333, 0.1667, 0.4205], ["N", 0.5, 0.5, 0.4205], ["N", 0.6667, 0.8333, 0.4205], ["N", 0.5, 0.0, 0.4205], ["N", 0.6667, 0.3333, 0.4205], ["N", 0.8333, 0.6667, 0.4205], ["N", 0.8333, 0.1667, 0.4205], ["Ga", 0.0, 0.5, 0.3786], ["Ga", 0.1667, 0.8333, 0.3786], ["Ga", 0.0, 0.0, 0.3786], ["Ga", 0.1667, 0.3333, 0.3786], ["Ga", 0.3333, 0.6667, 0.3786], ["Ga", 0.3333, 0.1667, 0.3786], ["Ga", 0.5, 0.5, 0.3786], ["Ga", 0.6667, 0.8333, 0.3786], ["Ga", 0.5, 0.0, 0.3786], ["Ga", 0.6667, 0.3333, 0.3786], ["Ga", 0.8333, 0.6667, 0.3786], ["Ga", 0.8333, 0.1667, 0.3786], ["N", 0.1667, 0.6667, 0.3648], ["N", 0.3333, 1.0, 0.3648], ["N", 0.1667, 0.1667, 0.3648], ["N", 0.3333, 0.5, 0.3648], ["N", 0.5, 0.8333, 0.3648], ["N", 0.5, 0.3333, 0.3648], ["N", 0.6667, 0.6667, 0.3648], ["N", 0.8333, 1.0, 0.3648], ["N", 0.6667, 0.1667, 0.3648], ["N", 0.8333, 0.5, 0.3648], ["N", 0.0, 0.8333, 0.3648], ["N", 1.0, 0.3333, 0.3648], ["H", 0.3333, 1.0, 0.343], ["H", 0.1667, 0.1667, 0.343], ["H", 0.3333, 0.5, 0.343], ["H", 0.5, 0.8333, 0.343], ["H", 0.6667, 0.6667, 0.343], ["H", 0.6667, 0.1667, 0.343], ["H", 0.8333, 0.5, 0.343], ["H", 0.0, 0.8333, 0.343], ["H", 1.0, 0.3333, 0.343], ["Ga", 0.9982, 0.5004, 0.0003], ["Ga", 0.1645, 0.8304, 0.0018], ["Ga", 0.9996, 0.0012, 0.0009], ["Ga", 0.1699, 0.3335, 0.9994], ["Ga", 0.3294, 0.6611, 0.9964], ["Ga", 0.3301, 0.1633, 1.0], ["Ga", 0.5002, 0.4996, 0.0018], ["Ga", 0.6664, 0.8335, 0.0032], ["Ga", 0.4984, 0.9967, 0.9994], ["Ga", 0.6638, 0.3315, 0.9978], ["Ga", 0.8327, 0.6687, 0.0007], ["Ga", 0.8312, 0.1657, 0.9991], ["N", 0.1671, 0.6642, 0.0134], ["N", 0.332, 0.9982, 0.0136], ["N", 0.1678, 0.1674, 0.0144], ["N", 0.3329, 0.5007, 0.014], ["N", 0.4953, 0.8285, 0.0134], ["N", 0.4981, 0.3294, 0.0131], ["N", 0.668, 0.6664, 0.0145], ["N", 0.8318, 0.0023, 0.0147], ["N", 0.6642, 0.1662, 0.013], ["N", 0.8295, 0.499, 0.0126], ["N", 0.9988, 0.8317, 0.0146], ["N", 0.0002, 0.3335, 0.0126], ["Ga", 0.1677, 0.6661, 0.0554], ["Ga", 0.3337, 0.0002, 0.0556], ["Ga", 0.1672, 0.1672, 0.0558], ["Ga", 0.3328, 0.5006, 0.0554], ["Ga", 0.4982, 0.8322, 0.0554], ["Ga", 0.4999, 0.3322, 0.0554], ["Ga", 0.6671, 0.6665, 0.0564], ["Ga", 0.8336, 0.0012, 0.0561], ["Ga", 0.6665, 0.1667, 0.055], ["Ga", 0.8325, 0.4995, 0.0553], ["Ga", 0.9999, 0.8333, 0.0561], ["Ga", 0.0003, 0.333, 0.0551], ["N", 0.0, 0.5, 0.0694], ["N", 0.1667, 0.8333, 0.0694], ["N", 0.0, 0.0, 0.0694], ["N", 0.1667, 0.3333, 0.0694], ["N", 0.3333, 0.6667, 0.0694], ["N", 0.3333, 0.1667, 0.0694], ["N", 0.5, 0.5, 0.0694], ["N", 0.6667, 0.8333, 0.0694], ["N", 0.5, 0.0, 0.0694], ["N", 0.6667, 0.3333, 0.0694], ["N", 0.8333, 0.6667, 0.0694], ["N", 0.8333, 0.1667, 0.0694], ["Ga", 0.0, 0.5, 0.1113], ["Ga", 0.1667, 0.8333, 0.1113], ["Ga", 0.0, 0.0, 0.1113], ["Ga", 0.1667, 0.3333, 0.1113], ["Ga", 0.3333, 0.6667, 0.1113], ["Ga", 0.3333, 0.1667, 0.1113], ["Ga", 0.5, 0.5, 0.1113], ["Ga", 0.6667, 0.8333, 0.1113], ["Ga", 0.5, 0.0, 0.1113], ["Ga", 0.6667, 0.3333, 0.1113], ["Ga", 0.8333, 0.6667, 0.1113], ["Ga", 0.8333, 0.1667, 0.1113], ["N", 0.1667, 0.6667, 0.125], ["N", 0.3333, 1.0, 0.125], ["N", 0.1667, 0.1667, 0.125], ["N", 0.3333, 0.5, 0.125], ["N", 0.5, 0.8333, 0.125], ["N", 0.5, 0.3333, 0.125], ["N", 0.6667, 0.6667, 0.125], ["N", 0.8333, 1.0, 0.125], ["N", 0.6667, 0.1667, 0.125], ["N", 0.8333, 0.5, 0.125], ["N", 0.0, 0.8333, 0.125], ["N", 1.0, 0.3333, 0.125], ["Ga", 0.1667, 0.6667, 0.1669], ["Ga", 0.3333, 1.0, 0.1669], ["Ga", 0.1667, 0.1667, 0.1669], ["Ga", 0.3333, 0.5, 0.1669], ["Ga", 0.5, 0.8333, 0.1669], ["Ga", 0.5, 0.3333, 0.1669], ["Ga", 0.6667, 0.6667, 0.1669], ["Ga", 0.8333, 1.0, 0.1669], ["Ga", 0.6667, 0.1667, 0.1669], ["Ga", 0.8333, 0.5, 0.1669], ["Ga", 0.0, 0.8333, 0.1669], ["Ga", 1.0, 0.3333, 0.1669], ["N", 0.0, 0.5, 0.1806], ["N", 0.1667, 0.8333, 0.1806], ["N", 0.0, 0.0, 0.1806], ["N", 0.1667, 0.3333, 0.1806], ["N", 0.3333, 0.6667, 0.1806], ["N", 0.3333, 0.1667, 0.1806], ["N", 0.5, 0.5, 0.1806], ["N", 0.6667, 0.8333, 0.1806], ["N", 0.5, 0.0, 0.1806], ["N", 0.6667, 0.3333, 0.1806], ["N", 0.8333, 0.6667, 0.1806], ["N", 0.8333, 0.1667, 0.1806], ["Ga", 0.0, 0.5, 0.2226], ["Ga", 0.1667, 0.8333, 0.2226], ["Ga", 0.0, 0.0, 0.2226], ["Ga", 0.1667, 0.3333, 0.2226], ["Ga", 0.3333, 0.6667, 0.2226], ["Ga", 0.3333, 0.1667, 0.2226], ["Ga", 0.5, 0.5, 0.2226], ["Ga", 0.6667, 0.8333, 0.2226], ["Ga", 0.5, 0.0, 0.2226], ["Ga", 0.6667, 0.3333, 0.2226], ["Ga", 0.8333, 0.6667, 0.2226], ["Ga", 0.8333, 0.1667, 0.2226], ["N", 0.1667, 0.6667, 0.2363], ["N", 0.3333, 1.0, 0.2363], ["N", 0.1667, 0.1667, 0.2363], ["N", 0.3333, 0.5, 0.2363], ["N", 0.5, 0.8333, 0.2363], ["N", 0.5, 0.3333, 0.2363], ["N", 0.6667, 0.6667, 0.2363], ["N", 0.8333, 1.0, 0.2363], ["N", 0.6667, 0.1667, 0.2363], ["N", 0.8333, 0.5, 0.2363], ["N", 0.0, 0.8333, 0.2363], ["N", 1.0, 0.3333, 0.2363], ["H", 0.3333, 1.0, 0.2581], ["H", 0.1667, 0.1667, 0.2581], ["H", 0.3333, 0.5, 0.2581], ["H", 0.5, 0.8333, 0.2581], ["H", 0.6667, 0.6667, 0.2581], ["H", 0.6667, 0.1667, 0.2581], ["H", 0.8333, 0.5, 0.2581], ["H", 0.0, 0.8333, 0.2581], ["H", 1.0, 0.3333, 0.2581], ["Ho", 0.0387, 0.3481, 0.667], ["N", 0.1177, 0.1228, 0.8017], ["O", 0.6547, 0.3308, 0.9576], ["O", 0.7459, 0.9611, 0.7586], ["Ho", 0.8381, 0.5938, 0.7327], ["O", 0.2801, 0.0593, 0.7078], ["O", 0.6798, 0.4226, 0.7044], ["O", 0.8108, 0.8748, 0.9122], ["O", 0.8245, 0.8843, 0.8065], ["O", 0.1171, 0.4002, 0.895], ["Ho", 0.713, 0.2363, 0.8582], ["Al", 0.0135, 0.6713, 0.6573], ["N", 0.9186, 0.8525, 0.8546], ["N", 0.5699, 0.2847, 0.8851], ["Al", 0.1483, 0.1959, 0.7636], ["N", 0.6392, 0.8291, 0.8606], ["Al", 0.7352, 0.7734, 0.8363], ["O", 0.2011, 0.3764, 0.6369], ["Al", 0.3319, 0.3625, 0.6569], ["N", 0.4807, 0.9744, 0.9585], ["O", 0.4986, 0.0008, 0.6432], ["O", 0.7338, 0.195, 0.8077], ["O", 0.2055, 0.4283, 0.8173], ["Al", 0.6249, 0.7871, 0.7455], ["O", 0.4301, 0.9192, 0.7473], ["Al", 0.1494, 0.1489, 0.9474], ["O", 0.9835, 0.2042, 0.8428], ["O", 0.3572, 0.8151, 0.6912], ["N", 0.6115, 0.8507, 0.7092], ["O", 0.6867, 0.8091, 0.6429], ["Al", 0.2812, 0.3923, 0.713], ["O", 0.3115, 0.0822, 0.7652], ["Al", 0.0819, 0.7461, 0.7807], ["O", 0.921, 0.4475, 0.7473], ["Ho", 0.4329, 0.7963, 0.8404], ["Al", 0.6229, 0.9597, 0.8841], ["O", 0.0853, 0.8053, 0.7434], ["O", 0.855, 0.1968, 0.6407], ["N", 0.1265, 0.8744, 0.8084], ["Al", 0.6573, 0.747, 0.8947], ["N", 0.9935, 0.004, 0.9615], ["N", 0.6143, 0.3473, 0.7688], ["N", 0.2006, 0.6741, 0.774], ["Al", 0.3127, 0.9753, 0.9458], ["O", 0.5155, 0.998, 0.8618], ["O", 0.3537, 0.7065, 0.6406], ["Ho", 0.548, 0.5086, 0.7776], ["O", 0.5038, 0.5028, 0.9626], ["O", 0.6642, 0.3361, 0.6415], ["N", 0.7679, 0.1302, 0.8938], ["Al", 0.3384, 0.85, 0.6546], ["O", 0.9931, 0.9904, 0.6368], ["Al", 0.8554, 0.8487, 0.6539], ["O", 0.4765, 0.9009, 0.8018], ["N", 0.3475, 0.655, 0.9544], ["Ho", 0.6483, 0.1602, 0.9337], ["O", 0.9916, 0.6395, 0.6943], ["Ho", 0.1748, 0.6832, 0.7205], ["Ho", 0.0106, 0.3472, 0.9377], ["Al", 0.5046, 0.9373, 0.7136], ["O", 0.8976, 0.6317, 0.7817], ["O", 0.4045, 0.1272, 0.8213], ["Ho", 0.2182, 0.4847, 0.7708], ["O", 0.1835, 0.2564, 0.6853], ["Ho", 0.3656, 0.092, 0.8713], ["Ho", 0.5085, 0.4408, 0.8628], ["Al", 0.3556, 0.4923, 0.9449], ["O", 0.0213, 0.6595, 0.9102], ["O", 0.298, 0.1249, 0.9588], ["N", 0.17, 0.8388, 0.6457], ["N", 0.1867, 0.332, 0.9583], ["Al", 0.3878, 0.7927, 0.7732], ["O", 0.017, 0.2607, 0.7628], ["Al", 0.9757, 0.3411, 0.7301], ["Ho", 0.0841, 0.4574, 0.8523], ["Ho", 0.8216, 0.4177, 0.7895], ["O", 0.8866, 0.4604, 0.8462], ["O", 0.327, 0.2062, 0.6423], ["O", 0.4899, 0.5029, 0.6372], ["Ho", 0.4851, 0.2576, 0.7248], ["Ho", 0.9334, 0.0481, 0.8808], ["Al", 0.2339, 0.3251, 0.8933], ["O", 0.1589, 0.8191, 0.9607], ["Al", 0.9934, 0.9153, 0.8183], ["O", 0.856, 0.6835, 0.6438], ["O", 0.0624, 0.0534, 0.7404], ["Al", 0.9977, 0.6752, 0.947], ["N", 0.4014, 0.4535, 0.9085], ["O", 0.6833, 0.6625, 0.7465], ["O", 0.8265, 0.1906, 0.9595], ["Al", 0.1793, 0.9875, 0.7383], ["N", 0.8791, 0.2207, 0.7013], ["Ho", 0.595, 0.447, 0.9268], ["O", 0.4634, 0.6826, 0.7669], ["O", 0.9221, 0.8969, 0.6881], ["Al", 0.2475, 0.0564, 0.8013], ["Al", 0.8376, 0.86, 0.9484], ["O", 0.5585, 0.1137, 0.7068], ["O", 0.6142, 0.5945, 0.8243], ["Al", 0.5117, 0.823, 0.9491], ["Ho", 0.8607, 0.0191, 0.7162], ["O", 0.0062, 0.5193, 0.6423], ["Ho", 0.6883, 0.1846, 0.6688], ["N", 0.3111, 0.9465, 0.9079], ["N", 0.3168, 0.3531, 0.7515], ["N", 0.6924, 0.6033, 0.8901], ["Ho", 0.2532, 0.7278, 0.9088], ["N", 0.4394, 0.4717, 0.6896], ["O", 0.8506, 0.696, 0.9582], ["N", 0.275, 0.2659, 0.8593], ["O", 0.1169, 0.1598, 0.9102], ["N", 0.1629, 0.4703, 0.718], ["Ho", 0.9004, 0.6566, 0.8725], ["Ho", 0.5223, 0.1097, 0.7852], ["Ho", 0.6495, 0.494, 0.6646], ["Ho", 0.4958, 0.6943, 0.673], ["O", 0.2404, 0.6721, 0.8636], ["O", 0.5369, 0.8212, 0.9107], ["Ho", 0.1595, 0.044, 0.6702], ["Al", 0.1605, 0.2544, 0.8302], ["O", 0.6715, 0.8344, 0.9626], ["Ho", 0.8583, 0.0896, 0.7949], ["O", 0.9959, 0.5211, 0.9599]]}, "structure_after_r2scan": {"lattice_angstrom": [[9.567, 5.524, 0.0], [-9.567, 5.524, 0.0], [0.0, 0.0, 46.674]], "sites_fractional": [["Ga", 0.0044, 0.5034, 0.6025], ["Ga", 0.1683, 0.8383, 0.6043], ["Ga", 0.0029, 0.0051, 0.5984], ["Ga", 0.1727, 0.3414, 0.5989], ["Ga", 0.3359, 0.6709, 0.6013], ["Ga", 0.3356, 0.1743, 0.603], ["Ga", 0.5009, 0.503, 0.5985], ["Ga", 0.6697, 0.8338, 0.6024], ["Ga", 0.504, 0.0045, 0.603], ["Ga", 0.667, 0.3345, 0.6021], ["Ga", 0.838, 0.6691, 0.6001], ["Ga", 0.8384, 0.1721, 0.6022], ["N", 0.1689, 0.6717, 0.5881], ["N", 0.3357, 0.0054, 0.5894], ["N", 0.1704, 0.1719, 0.5868], ["N", 0.3381, 0.5089, 0.5857], ["N", 0.5061, 0.8386, 0.5883], ["N", 0.5022, 0.3348, 0.5872], ["N", 0.6723, 0.6701, 0.5873], ["N", 0.8322, 0.0025, 0.5876], ["N", 0.6689, 0.1694, 0.5884], ["N", 0.8354, 0.5013, 0.5884], ["N", 0.0033, 0.8349, 0.5872], ["N", 0.003, 0.3385, 0.5873], ["Ga", 0.1669, 0.6675, 0.5463], ["Ga", 0.3334, 0.0006, 0.5468], ["Ga", 0.1681, 0.1677, 0.5452], ["Ga", 0.3338, 0.5018, 0.5447], ["Ga", 0.5011, 0.8343, 0.5462], ["Ga", 0.5, 0.3325, 0.5456], ["Ga", 0.6678, 0.6678, 0.5454], ["Ga", 0.8322, 0.0003, 0.5458], ["Ga", 0.6666, 0.1666, 0.5463], ["Ga", 0.8336, 0.4997, 0.546], ["Ga", 0.0013, 0.8331, 0.5455], ["Ga", 1.0, 0.3342, 0.5456], ["N", 0.0, 0.5, 0.5318], ["N", 0.1667, 0.8333, 0.5318], ["N", 0.0, 0.0, 0.5318], ["N", 0.1667, 0.3333, 0.5318], ["N", 0.3333, 0.6667, 0.5318], ["N", 0.3333, 0.1667, 0.5318], ["N", 0.5, 0.5, 0.5318], ["N", 0.6667, 0.8333, 0.5318], ["N", 0.5, 0.0, 0.5318], ["N", 0.6667, 0.3333, 0.5318], ["N", 0.8333, 0.6667, 0.5318], ["N", 0.8333, 0.1667, 0.5318], ["Ga", 0.0, 0.5, 0.4898], ["Ga", 0.1667, 0.8333, 0.4898], ["Ga", 0.0, 0.0, 0.4898], ["Ga", 0.1667, 0.3333, 0.4898], ["Ga", 0.3333, 0.6667, 0.4898], ["Ga", 0.3333, 0.1667, 0.4898], ["Ga", 0.5, 0.5, 0.4898], ["Ga", 0.6667, 0.8333, 0.4898], ["Ga", 0.5, 0.0, 0.4898], ["Ga", 0.6667, 0.3333, 0.4898], ["Ga", 0.8333, 0.6667, 0.4898], ["Ga", 0.8333, 0.1667, 0.4898], ["N", 0.1667, 0.6667, 0.4761], ["N", 0.3333, 1.0, 0.4761], ["N", 0.1667, 0.1667, 0.4761], ["N", 0.3333, 0.5, 0.4761], ["N", 0.5, 0.8333, 0.4761], ["N", 0.5, 0.3333, 0.4761], ["N", 0.6667, 0.6667, 0.4761], ["N", 0.8333, 1.0, 0.4761], ["N", 0.6667, 0.1667, 0.4761], ["N", 0.8333, 0.5, 0.4761], ["N", 0.0, 0.8333, 0.4761], ["N", 1.0, 0.3333, 0.4761], ["Ga", 0.1667, 0.6667, 0.4342], ["Ga", 0.3333, 1.0, 0.4342], ["Ga", 0.1667, 0.1667, 0.4342], ["Ga", 0.3333, 0.5, 0.4342], ["Ga", 0.5, 0.8333, 0.4342], ["Ga", 0.5, 0.3333, 0.4342], ["Ga", 0.6667, 0.6667, 0.4342], ["Ga", 0.8333, 1.0, 0.4342], ["Ga", 0.6667, 0.1667, 0.4342], ["Ga", 0.8333, 0.5, 0.4342], ["Ga", 0.0, 0.8333, 0.4342], ["Ga", 1.0, 0.3333, 0.4342], ["N", 0.0, 0.5, 0.4205], ["N", 0.1667, 0.8333, 0.4205], ["N", 0.0, 0.0, 0.4205], ["N", 0.1667, 0.3333, 0.4205], ["N", 0.3333, 0.6667, 0.4205], ["N", 0.3333, 0.1667, 0.4205], ["N", 0.5, 0.5, 0.4205], ["N", 0.6667, 0.8333, 0.4205], ["N", 0.5, 0.0, 0.4205], ["N", 0.6667, 0.3333, 0.4205], ["N", 0.8333, 0.6667, 0.4205], ["N", 0.8333, 0.1667, 0.4205], ["Ga", 0.0, 0.5, 0.3786], ["Ga", 0.1667, 0.8333, 0.3786], ["Ga", 0.0, 0.0, 0.3786], ["Ga", 0.1667, 0.3333, 0.3786], ["Ga", 0.3333, 0.6667, 0.3786], ["Ga", 0.3333, 0.1667, 0.3786], ["Ga", 0.5, 0.5, 0.3786], ["Ga", 0.6667, 0.8333, 0.3786], ["Ga", 0.5, 0.0, 0.3786], ["Ga", 0.6667, 0.3333, 0.3786], ["Ga", 0.8333, 0.6667, 0.3786], ["Ga", 0.8333, 0.1667, 0.3786], ["N", 0.1667, 0.6667, 0.3648], ["N", 0.3333, 1.0, 0.3648], ["N", 0.1667, 0.1667, 0.3648], ["N", 0.3333, 0.5, 0.3648], ["N", 0.5, 0.8333, 0.3648], ["N", 0.5, 0.3333, 0.3648], ["N", 0.6667, 0.6667, 0.3648], ["N", 0.8333, 1.0, 0.3648], ["N", 0.6667, 0.1667, 0.3648], ["N", 0.8333, 0.5, 0.3648], ["N", 0.0, 0.8333, 0.3648], ["N", 1.0, 0.3333, 0.3648], ["H", 0.3333, 1.0, 0.343], ["H", 0.1667, 0.1667, 0.343], ["H", 0.3333, 0.5, 0.343], ["H", 0.5, 0.8333, 0.343], ["H", 0.6667, 0.6667, 0.343], ["H", 0.6667, 0.1667, 0.343], ["H", 0.8333, 0.5, 0.343], ["H", 0.0, 0.8333, 0.343], ["H", 1.0, 0.3333, 0.343], ["Ga", 0.9965, 0.4981, 0.0002], ["Ga", 0.1628, 0.828, 0.0015], ["Ga", 0.997, 0.998, 0.0006], ["Ga", 0.1681, 0.3302, 0.9991], ["Ga", 0.3269, 0.657, 0.9961], ["Ga", 0.328, 0.1604, 0.9995], ["Ga", 0.4984, 0.4968, 0.001], ["Ga", 0.6642, 0.8312, 0.0029], ["Ga", 0.4964, 0.9938, 0.999], ["Ga", 0.6616, 0.3286, 0.9971], ["Ga", 0.8311, 0.6663, 0.0004], ["Ga", 0.8295, 0.1635, 0.999], ["N", 0.1655, 0.662, 0.0133], ["N", 0.3305, 0.9959, 0.0134], ["N", 0.1662, 0.1644, 0.0142], ["N", 0.3316, 0.4976, 0.0138], ["N", 0.4932, 0.8258, 0.0134], ["N", 0.4963, 0.3268, 0.0128], ["N", 0.6661, 0.6639, 0.0142], ["N", 0.8296, 1.0, 0.0147], ["N", 0.6627, 0.1641, 0.0128], ["N", 0.8275, 0.4964, 0.0125], ["N", 0.9976, 0.8293, 0.0146], ["N", 0.9986, 0.3314, 0.0125], ["Ga", 0.1676, 0.6659, 0.0553], ["Ga", 0.3334, 1.0, 0.0554], ["Ga", 0.1671, 0.167, 0.0556], ["Ga", 0.3327, 0.5003, 0.0552], ["Ga", 0.4979, 0.8319, 0.0552], ["Ga", 0.4996, 0.3319, 0.055], ["Ga", 0.6668, 0.6662, 0.0561], ["Ga", 0.8333, 0.001, 0.056], ["Ga", 0.6662, 0.1665, 0.0548], ["Ga", 0.8321, 0.4992, 0.0551], ["Ga", 0.9998, 0.833, 0.056], ["Ga", 0.0001, 0.3328, 0.055], ["N", 0.0, 0.5, 0.0694], ["N", 0.1667, 0.8333, 0.0694], ["N", 0.0, 0.0, 0.0694], ["N", 0.1667, 0.3333, 0.0694], ["N", 0.3333, 0.6667, 0.0694], ["N", 0.3333, 0.1667, 0.0694], ["N", 0.5, 0.5, 0.0694], ["N", 0.6667, 0.8333, 0.0694], ["N", 0.5, 0.0, 0.0694], ["N", 0.6667, 0.3333, 0.0694], ["N", 0.8333, 0.6667, 0.0694], ["N", 0.8333, 0.1667, 0.0694], ["Ga", 0.0, 0.5, 0.1113], ["Ga", 0.1667, 0.8333, 0.1113], ["Ga", 0.0, 0.0, 0.1113], ["Ga", 0.1667, 0.3333, 0.1113], ["Ga", 0.3333, 0.6667, 0.1113], ["Ga", 0.3333, 0.1667, 0.1113], ["Ga", 0.5, 0.5, 0.1113], ["Ga", 0.6667, 0.8333, 0.1113], ["Ga", 0.5, 0.0, 0.1113], ["Ga", 0.6667, 0.3333, 0.1113], ["Ga", 0.8333, 0.6667, 0.1113], ["Ga", 0.8333, 0.1667, 0.1113], ["N", 0.1667, 0.6667, 0.125], ["N", 0.3333, 1.0, 0.125], ["N", 0.1667, 0.1667, 0.125], ["N", 0.3333, 0.5, 0.125], ["N", 0.5, 0.8333, 0.125], ["N", 0.5, 0.3333, 0.125], ["N", 0.6667, 0.6667, 0.125], ["N", 0.8333, 1.0, 0.125], ["N", 0.6667, 0.1667, 0.125], ["N", 0.8333, 0.5, 0.125], ["N", 0.0, 0.8333, 0.125], ["N", 1.0, 0.3333, 0.125], ["Ga", 0.1667, 0.6667, 0.1669], ["Ga", 0.3333, 1.0, 0.1669], ["Ga", 0.1667, 0.1667, 0.1669], ["Ga", 0.3333, 0.5, 0.1669], ["Ga", 0.5, 0.8333, 0.1669], ["Ga", 0.5, 0.3333, 0.1669], ["Ga", 0.6667, 0.6667, 0.1669], ["Ga", 0.8333, 1.0, 0.1669], ["Ga", 0.6667, 0.1667, 0.1669], ["Ga", 0.8333, 0.5, 0.1669], ["Ga", 0.0, 0.8333, 0.1669], ["Ga", 1.0, 0.3333, 0.1669], ["N", 0.0, 0.5, 0.1806], ["N", 0.1667, 0.8333, 0.1806], ["N", 0.0, 0.0, 0.1806], ["N", 0.1667, 0.3333, 0.1806], ["N", 0.3333, 0.6667, 0.1806], ["N", 0.3333, 0.1667, 0.1806], ["N", 0.5, 0.5, 0.1806], ["N", 0.6667, 0.8333, 0.1806], ["N", 0.5, 0.0, 0.1806], ["N", 0.6667, 0.3333, 0.1806], ["N", 0.8333, 0.6667, 0.1806], ["N", 0.8333, 0.1667, 0.1806], ["Ga", 0.0, 0.5, 0.2226], ["Ga", 0.1667, 0.8333, 0.2226], ["Ga", 0.0, 0.0, 0.2226], ["Ga", 0.1667, 0.3333, 0.2226], ["Ga", 0.3333, 0.6667, 0.2226], ["Ga", 0.3333, 0.1667, 0.2226], ["Ga", 0.5, 0.5, 0.2226], ["Ga", 0.6667, 0.8333, 0.2226], ["Ga", 0.5, 0.0, 0.2226], ["Ga", 0.6667, 0.3333, 0.2226], ["Ga", 0.8333, 0.6667, 0.2226], ["Ga", 0.8333, 0.1667, 0.2226], ["N", 0.1667, 0.6667, 0.2363], ["N", 0.3333, 1.0, 0.2363], ["N", 0.1667, 0.1667, 0.2363], ["N", 0.3333, 0.5, 0.2363], ["N", 0.5, 0.8333, 0.2363], ["N", 0.5, 0.3333, 0.2363], ["N", 0.6667, 0.6667, 0.2363], ["N", 0.8333, 1.0, 0.2363], ["N", 0.6667, 0.1667, 0.2363], ["N", 0.8333, 0.5, 0.2363], ["N", 0.0, 0.8333, 0.2363], ["N", 1.0, 0.3333, 0.2363], ["H", 0.3333, 1.0, 0.2581], ["H", 0.1667, 0.1667, 0.2581], ["H", 0.3333, 0.5, 0.2581], ["H", 0.5, 0.8333, 0.2581], ["H", 0.6667, 0.6667, 0.2581], ["H", 0.6667, 0.1667, 0.2581], ["H", 0.8333, 0.5, 0.2581], ["H", 0.0, 0.8333, 0.2581], ["H", 1.0, 0.3333, 0.2581], ["Ho", 0.0345, 0.3411, 0.6675], ["N", 0.1087, 0.1102, 0.8016], ["O", 0.6488, 0.322, 0.957], ["O", 0.7429, 0.9494, 0.7582], ["Ho", 0.8343, 0.5808, 0.7329], ["O", 0.2742, 0.0482, 0.7079], ["O", 0.6698, 0.4091, 0.7045], ["O", 0.8034, 0.8654, 0.9118], ["O", 0.8152, 0.8739, 0.8067], ["O", 0.1053, 0.3851, 0.8949], ["Ho", 0.7035, 0.2244, 0.8578], ["Al", 0.0109, 0.6667, 0.6578], ["N", 0.9068, 0.838, 0.8546], ["N", 0.5599, 0.2748, 0.8841], ["Al", 0.1425, 0.1859, 0.7636], ["N", 0.6275, 0.8151, 0.8605], ["Al", 0.7244, 0.7612, 0.8359], ["O", 0.1977, 0.3728, 0.6373], ["Al", 0.3289, 0.3589, 0.6572], ["N", 0.477, 0.9688, 0.9581], ["O", 0.4977, 0.9997, 0.6436], ["O", 0.7244, 0.1802, 0.8077], ["O", 0.1901, 0.415, 0.8169], ["Al", 0.6218, 0.7747, 0.745], ["O", 0.4317, 0.912, 0.7478], ["Al", 0.1431, 0.1415, 0.9469], ["O", 0.9746, 0.1911, 0.843], ["O", 0.355, 0.8064, 0.6915], ["N", 0.6099, 0.8413, 0.7088], ["O", 0.6846, 0.8052, 0.6429], ["Al", 0.2783, 0.3869, 0.7133], ["O", 0.3037, 0.068, 0.7654], ["Al", 0.0744, 0.7326, 0.7805], ["O", 0.9079, 0.4305, 0.747], ["Ho", 0.4226, 0.7853, 0.841], ["Al", 0.6133, 0.9485, 0.8838], ["O", 0.0768, 0.7927, 0.7433], ["O", 0.8514, 0.1958, 0.641], ["N", 0.1156, 0.8602, 0.8082], ["Al", 0.6504, 0.7363, 0.8946], ["N", 0.9868, 0.9991, 0.9614], ["N", 0.6036, 0.332, 0.7691], ["N", 0.196, 0.6643, 0.7726], ["Al", 0.3091, 0.9697, 0.9451], ["O", 0.5052, 0.986, 0.8614], ["O", 0.3535, 0.7057, 0.6404], ["Ho", 0.5419, 0.4971, 0.777], ["O", 0.4982, 0.4939, 0.962], ["O", 0.6614, 0.3354, 0.6421], ["N", 0.7586, 0.1198, 0.8933], ["Al", 0.3379, 0.8478, 0.6551], ["O", 0.9911, 0.9874, 0.637], ["Al", 0.8535, 0.8453, 0.654], ["O", 0.468, 0.885, 0.8021], ["N", 0.3424, 0.6475, 0.9544], ["Ho", 0.6469, 0.1519, 0.9336], ["O", 0.9862, 0.631, 0.6946], ["Ho", 0.1717, 0.6756, 0.7205], ["Ho", 0.0083, 0.3431, 0.9377], ["Al", 0.5037, 0.9288, 0.7138], ["O", 0.8905, 0.6143, 0.7812], ["O", 0.3937, 0.1094, 0.8214], ["Ho", 0.2125, 0.4744, 0.7708], ["O", 0.1808, 0.2508, 0.6854], ["Ho", 0.3602, 0.0845, 0.8706], ["Ho", 0.4995, 0.4315, 0.8624], ["Al", 0.3503, 0.4846, 0.9443], ["O", 0.0144, 0.6528, 0.9101], ["O", 0.2932, 0.1186, 0.9585], ["N", 0.1681, 0.8351, 0.6461], ["N", 0.181, 0.325, 0.9581], ["Al", 0.384, 0.7805, 0.7728], ["O", 0.0107, 0.2502, 0.7627], ["Al", 0.9703, 0.3305, 0.7301], ["Ho", 0.0734, 0.4443, 0.8526], ["Ho", 0.8095, 0.3996, 0.7886], ["O", 0.8768, 0.4471, 0.8479], ["O", 0.3218, 0.201, 0.6424], ["O", 0.489, 0.4978, 0.6375], ["Ho", 0.4808, 0.2428, 0.7257], ["Ho", 0.9248, 0.0365, 0.8804], ["Al", 0.2241, 0.3123, 0.8926], ["O", 0.1554, 0.8142, 0.9605], ["Al", 0.9828, 0.901, 0.8183], ["O", 0.8534, 0.6793, 0.644], ["O", 0.0575, 0.0442, 0.7402], ["Al", 0.9935, 0.6701, 0.9468], ["N", 0.391, 0.4412, 0.908], ["O", 0.6795, 0.6492, 0.7464], ["O", 0.8241, 0.1868, 0.9594], ["Al", 0.172, 0.9756, 0.7382], ["N", 0.8734, 0.2105, 0.7012], ["Ho", 0.5804, 0.4295, 0.9255], ["O", 0.4583, 0.6703, 0.766], ["O", 0.92, 0.8921, 0.6882], ["Al", 0.2372, 0.0423, 0.8013], ["Al", 0.8319, 0.8534, 0.948], ["O", 0.5533, 0.1036, 0.7066], ["O", 0.6036, 0.5815, 0.824], ["Al", 0.5057, 0.8155, 0.9485], ["Ho", 0.8563, 0.0106, 0.7166], ["O", 0.005, 0.5156, 0.6425], ["Ho", 0.6864, 0.1852, 0.6697], ["N", 0.3049, 0.9381, 0.9073], ["N", 0.3115, 0.3445, 0.7517], ["N", 0.6822, 0.5896, 0.8906], ["Ho", 0.2441, 0.7204, 0.9084], ["N", 0.4346, 0.4704, 0.6895], ["O", 0.8495, 0.6935, 0.9586], ["N", 0.2676, 0.2557, 0.8587], ["O", 0.1084, 0.1476, 0.9097], ["N", 0.1563, 0.462, 0.7181], ["Ho", 0.8887, 0.6428, 0.8727], ["Ho", 0.5117, 0.0928, 0.7861], ["Ho", 0.6463, 0.4911, 0.6656], ["Ho", 0.4922, 0.6898, 0.6726], ["O", 0.2309, 0.6581, 0.8643], ["O", 0.5295, 0.8114, 0.9106], ["Ho", 0.1562, 0.0415, 0.6709], ["Al", 0.1499, 0.2423, 0.8299], ["O", 0.6662, 0.8291, 0.9625], ["Ho", 0.8517, 0.0782, 0.7945], ["O", 0.9932, 0.5163, 0.9598]]}, "definitions": "The barrier for holes is the channel's valence edge less the insulator's, and that for electrons is the insulator's conduction edge less the channel's. By our own rule, the glass's valence edge passes over one filled level for every 20 anions, which in oxides usually puts it 0.2 to 0.7 eV under the highest, and with nitrogen can put it further. Its conduction edge passes over up to as many empty levels that are spread over fewer than ten atoms.", "run_times": ["r²SCAN and HSE06 on the channel's crystal in our DFT code (4 atoms): 11 s on 16 vCPUs (Intel Xeon).", "melt, quench and vibrations of the glass with PET-MAD, 6 runs (115 atoms): 997 to 1,130 s each on 4 vCPUs (Intel Xeon).", "r²SCAN relaxation of the glass in our DFT code, 6 runs (115 atoms): 181 to 377 s each on 16 vCPUs (AMD EPYC).", "levels of the glass in our DFT code, once with HSE06 and twice with dielectric-dependent PBE0, 6 runs (115 atoms): 211 to 402 s each on 16 vCPUs (AMD EPYC).", "melt and quench of the insulator on the channel with PET-MAD, 10 runs (291 atoms): 711 to 1,648 s each on 16 vCPUs (AMD EPYC, Intel Xeon).", "r²SCAN relaxation of the stack in our DFT code, 10 runs (381 atoms): 417 to 1,278 s each on 16 vCPUs (AMD EPYC, Intel Xeon)."]}